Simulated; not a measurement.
{"formula": "Sr2PuBr6", "space_group": "C2/m", "property": "magnetic ground state among collinear orders", "method": {"name": "r²SCAN+rVV10", "program": "dft", "known_error": "On compounds of Ce, Yb and the actinides in our tests, it told rightly whether a magnet has a net moment or is an antiferromagnet in 29 of 41, and gave moments to 30 of 43 that have no magnetic order."}, "notes": ["The moments are spins alone, and a site's is that within a sphere whose radius is about 0.4 of its atom's shortest bond.", "The values with spin–orbit coupling rest on a further run, with no atom moved and the spins started along c. All the others leave it out. A small change in an actinide's spin doesn't show that the coupling matters little.", "A partly filled 5f shell has several states in r²SCAN, and a calculation can end in one that is up to 0.1 eV per atom above the lowest, with another gap and another ranking of the magnetic orders. In our tests, r²SCAN put plutonium's dihalides, Pu₂Cl₅ and Pu₂Br₅ 50 to 150 meV per atom below mixtures of the metal and the trihalide. That is doubtful, since a study of the phase diagram of Pu and PuCl₃ found no lower chloride (Los Alamos report LADC-5728).", "The moments on plutonium are the spins alone, without the orbital moment, which opposes the spin and is usually as large or larger. The real moments on plutonium, and their order, may be quite different, or they may vanish. With five 5f electrons plutonium's real moment is about 1 μB at most, and with six it is zero, so a larger spin here doesn't mean a larger real moment.", "r²SCAN puts the filled 5f levels of plutonium too high and the empty ones too low, so the real gap may be much wider than r²SCAN's, as it was by 1.5 to 2 eV in our tests of three dioxides.", "With spin–orbit coupling a gap in r²SCAN+rVV10 is usually too narrow, so it needn't be nearer the real one than the gap without."], "caution": "Some of these results are doubtful; see the notes after them.", "values": {"magnetic_order": "ferromagnetic", "kind_of_order_is_decided_in_this_method": false, "net_moment_μB_per_formula_unit": 6.0, "magnetisation_T": 0.22, "site_moments_μB": {"Pu": 5.53}, "with_spin_orbit": {"sizes_of_spin_moments_μB": {"Pu": 5.34}, "net_spin_moment_μB_per_formula_unit": 5.87}, "without_it_on_the_same_k_points": {"sizes_of_spin_moments_μB": {"Pu": 5.53}, "net_spin_moment_μB_per_formula_unit": 6.0}, "list_of_orders": [{"order": "parallel spins", "energy_meV_per_magnetic_atom": 0}, {"order": "spins opposed in none of the Pu–Pu pairs at 4.48 Å, none at 7.64 Å and all at 9.93 Å", "energy_meV_per_magnetic_atom": 0.1}, {"order": "spins opposed in none of the Pu–Pu pairs at 4.48 Å, all at 7.64 Å and none at 9.93 Å", "energy_meV_per_magnetic_atom": 0.6}, {"order": "spins opposed in none of the Pu–Pu pairs at 4.48 Å, all at 7.64 Å and all at 9.93 Å", "energy_meV_per_magnetic_atom": 0.7}, {"order": "spins opposed in all of the Pu–Pu pairs at 4.48 Å, half at 7.64 Å and none at 9.93 Å", "energy_meV_per_magnetic_atom": 25}]}, "structure": {"cell": {"a": 14.6, "b": 4.479, "c": 9.929, "beta": 95.83}, "sites": [["Sr", "4i", 0.3325, 0, 0.6697], ["Pu", "2a", 0, 0, 0], ["Br", "4i", 0.0256, 0, 0.305], ["Br", "4i", 0.309, 0, 0.3606], ["Br", "4i", 0.3606, 0, 0.9782]], "relaxed_in": "r²SCAN+rVV10", "starting_structure": "a calculated one from the Alexandria database"}, "ground_state": {"method": "r²SCAN+rVV10", "program": "dft", "energy_above_hull_meV_per_atom": 69}, "notes_on_the_results": {"notes": ["By their coarse meshes of k-points, the list's energies can be several meV off.", "The magnetic order is undecided, since the lowest states are too close to rank with confidence. One of them has opposed spins and no net moment, and the values are for another.", "This is the lowest state found from 11 collinear starts. The list's distances and energies, per Pu, are from rougher runs with fewer k-points, on the structure relaxed from parallel spins. With the full k-points, and relaxed only where that promised a gain, the best other state lies 0.1 meV per Pu higher. In the rougher runs, an opposed order at +0.7 meV per Pu has a gap in r²SCAN+rVV10 that is 0.12 eV wider than parallel spins'. The list leaves out further states, from +14.0 up."]}}